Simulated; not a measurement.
{"formula": "Ag3NSeO3", "space_group": "R3c", "property": "point defect", "of": {"defect": "interstitial H"}, "method": {"name": "HSE06 supercell at one k-point, with the atoms held where r²SCAN left them after a search in PBEsol, and corrected for its size", "program": "VASP 6.6.1, with our DFT code for the band gap and the permittivities, and pydefect 0.10.1 for the correction", "known_error": "Hydrogen's levels were 0.09 eV from measured ones on average in eight semiconductors."}, "notes": ["Charges from +1 to −1 were calculated, in a supercell of 64 atoms whose images lie 10.5 Å apart. There, at one mean-value k-point, away from Γ, VASP relaxed 13 defect structures with PBEsol, and then, with r²SCAN, the best at each charge that the defect held. A relaxation stops, often at its first step in the second functional, once it is predicted to gain under 4 meV more in the first or 8 meV in the second, and that gain is counted. One that runs out of steps may have up to 50 meV left. The size correction (after Kumagai and Oba) uses a static permittivity of 8.1 to 10.6 by axis.", "Only its likeliest places were calculated, so a lower one may have been missed. Only the nearest neighbours are listed, so longer bonds may be left out.", "The remaining notes are on the crystal's structure and ground state.", "r²SCAN puts Cu's and Ag's filled d levels too high, so such a compound's gap is typically 0.8 to 1.5 eV too narrow, and can close."], "caution": "Some of these results are doubtful; see the notes after them.", "structure": {"cell": {"a": 8.462, "c": 11.555}, "sites": [["Ag", "18b", 0.0609, 0.2614, 0], ["N", "6a", 0, 0, 0.068], ["Se", "6a", 0, 0, 0.2174], ["O", "18b", 0.0733, 0.2086, 0.2726]], "relaxed_in": "r²SCAN", "starting_structure": "a measured one from the Crystallography Open Database"}, "values": {"host_band_gap_eV": 1.85, "stable_charges": [1, 0], "further_charges_may_be_stable": true, "transition_levels": [{"charges": "+1/0", "above_valence_band_eV": null, "below_conduction_band_eV": null}]}, "ground_state": {"method": "r²SCAN", "program": "our DFT code", "energy_above_hull_meV_per_atom": 327, "magnetic_order": "none"}, "notes_on_the_results": {"notes": ["VASP then ran HSE06 on two of the defect's structures and on the perfect cell, with the atoms held. Those are the states that were stable in r²SCAN or might become so, and the hybrid hasn't tested any other charge. The valence-band top is the perfect cell's highest level, moved by r²SCAN's step from its k-point to the true top, and the gap of 1.9 eV is HSE06's by our DFT code.", "As the Fermi level rises through the gap, the defect's charge goes from +1 to 0. (+1/0) isn't settled: at a charge of 0, not every starting structure settled in the search for a distortion that traps its electron. It isn't known whether the defect can turn negative.", "Counting from the valence-band top, the study from r²SCAN's energies, in the same gap, has (+1/0) not settled.", "At a charge of +1, it has 1 N at 1.04 Å, and one Ag atom has moved 1.2 Å away from it.", "In HSE06 some of the charge is in a band at a charge of 0, so that state is left out.", "These further numbers aren't settled. A state at a charge of 0 isn't counted, since some of the charge is in a band. If it is counted, then by HSE06's own states, at +1 and 0, (+1/0) lies 0.27 eV inside the conduction band. The energy of so spread an electron depends on the cell. At its one k-point, the perfect crystal's lowest empty level lies 0.52 eV above the conduction-band bottom, and the electron gains up to 0.14 eV by exchange with itself."]}, "run_times": {"this_property": ["Our DFT code, r²SCAN single point (16 atoms, 50 k-points): 12 s on 4 vCPUs (AMD EPYC).", "Our DFT code, HSE06 single point (16 atoms, 80 k-points): 56 s on 16 vCPUs (AMD EPYC).", "Our DFT code, r²SCAN single point with band energies (16 atoms, 108 k-points, bands at 4 k-points): 10 s on 4 vCPUs (AMD EPYC).", "Our DFT code, r²SCAN DFPT Γ-point phonons, permittivity and Born charges with their ground state (16 atoms, 108 k-points, further k-points of its own for the field's response): 1.9 min on 16 vCPUs (AMD EPYC).", "pydefect, finite-size charge corrections, 14 runs: 2 to 3 s each on 4 vCPUs, summing to 36 s.", "Its runs, timed or not, include those on the perfect crystal, and the semilocal search for the defect's structures."]}}